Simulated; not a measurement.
{"formula": "BaSi7N10", "space_group": "Pc", "property": "Seebeck coefficient against doping and temperature", "of": {"carriers": "holes"}, "method": {"name": "Boltzmann equation at a constant relaxation time, on HSE06's bands with spin–orbit coupling, as our own script fitted them to its levels and r²SCAN's", "program": "The DFT code and BoltzTraP2 26.3.1"}, "notes": ["BoltzTraP2 interpolated the bands from 190 k-points that symmetry leaves distinct, and misses further points near the edges by about 1 meV.", "Each mass is that of one parabolic band with as many holes and the same conductivity or Seebeck coefficient.", "While one sign of carrier conducts, the coefficient depends on how the relaxation time changes with energy, and not on its length. The second set of values has scattering in proportion to the density of states, which in doped crystals missed measurements by more, nearly always falling short, and sometimes had the wrong sign.", "The highest power factor is sought among the dopings of 10¹⁷ to 10²¹ per cm³ that give the coefficient the carriers' own sign, and leave the Fermi level within 0.5 eV of the gap.", "Doping only moves the Fermi level in the static crystal's bands, which is crude at 10²¹ per cm³. Phonon drag and polarons are left out, and whether the crystal can be so doped or so heated isn't calculated.", "The remaining notes are on the crystal's structure and ground state.", "The gap in r²SCAN is typically 20 to 30% too narrow, by our tests."], "caution": "Some of these results are doubtful; see the notes after them.", "values": {"net_doping_per_cm3": [1e+18, 1e+19, 1e+20, 1e+21], "seebeck_coefficient_microvolt_per_K": {"300 K": [654, 457, 263, 93], "600 K": [729, 531, 333, 140], "900 K": [764, 566, 368, 170]}, "seebeck_coefficient_with_scattering_by_density_of_states_microvolt_per_K": {"300 K": [593, 396, 208, 65], "600 K": [683, 485, 289, 103], "900 K": [725, 527, 329, 135]}, "seebeck_coefficient_by_axis_microvolt_per_K": {"best conducting": {"300 K": [653, 455, 262, 96], "600 K": [732, 534, 337, 145], "900 K": [767, 569, 371, 173]}, "second": {"300 K": [663, 465, 271, 91], "600 K": [727, 529, 330, 132], "900 K": [759, 560, 362, 163]}, "third": {"300 K": [599, 401, 207, 56], "600 K": [698, 500, 305, 142], "900 K": [776, 578, 383, 208]}}, "conductivity_over_relaxation_time_1e18_per_ohm_m_s": {"300 K": [0.011, 0.11, 1.1, 10], "600 K": [0.0095, 0.095, 0.94, 8.4], "900 K": [0.0075, 0.075, 0.75, 6.6]}, "conductivity_over_relaxation_time_by_axis_1e18_per_ohm_m_s": {"best conducting": {"300 K": [0.018, 0.18, 1.8, 17], "600 K": [0.016, 0.16, 1.6, 14], "900 K": [0.013, 0.13, 1.3, 11]}, "second": {"300 K": [0.013, 0.13, 1.3, 13], "600 K": [0.012, 0.12, 1.2, 10], "900 K": [0.0091, 0.091, 0.9, 7.9]}, "third": {"300 K": [0.0015, 0.015, 0.14, 0.68], "600 K": [0.00089, 0.0089, 0.085, 0.62], "900 K": [0.00067, 0.0067, 0.066, 0.57]}}, "fermi_level_below_the_valence_band_top_eV": {"300 K": [-0.13, -0.07, -0.01, 0.09], "600 K": [-0.32, -0.2, -0.08, 0.07], "900 K": [-0.53, -0.35, -0.17, 0.03]}, "conductivity_mass_in_electron_masses": {"300 K": [2.5, 2.5, 2.6, 2.8], "600 K": [3.0, 3.0, 3.0, 3.4], "900 K": [3.7, 3.7, 3.8, 4.2]}, "seebeck_mass_in_electron_masses": {"300 K": [3.5, 3.5, 3.5, 3.3], "600 K": [3.1, 3.1, 3.1, 2.8], "900 K": [2.7, 2.7, 2.7, 2.5]}, "highest_power_factor_over_relaxation_time_1e10_W_per_m_K2_s": {"300 K": 11, "600 K": 18, "900 K": 20}, "doping_at_that_power_factor_per_cm3": {"300 K": 4e+20, "600 K": 6e+20, "900 K": 8e+20}, "seebeck_coefficient_at_that_power_factor_microvolt_per_K": {"300 K": 149, "600 K": 181, "900 K": 190}, "gap_of_these_bands_eV": 5.28}, "structure": {"cell": {"a": 6.873, "b": 6.718, "c": 9.626, "beta": 106.22}, "sites": [["Ba", "2a", 0.0003, 0.0947, 0.0009], ["Si", "2a", 0.1103, 0.3759, 0.3648], ["Si", "2a", 0.2932, 0.3655, 0.6798], ["Si", "2a", 0.4202, 0.0269, 0.3442], ["Si", "2a", 0.476, 0.3713, 0.9851], ["Si", "2a", 0.603, 0.0276, 0.6563], ["Si", "2a", 0.6635, 0.3814, 0.2888], ["Si", "2a", 0.8508, 0.3939, 0.5996], ["N", "2a", 0.0718, 0.3885, 0.5407], ["N", "2a", 0.2154, 0.159, 0.3417], ["N", "2a", 0.2559, 0.4156, 0.8487], ["N", "2a", 0.3913, 0.1324, 0.6963], ["N", "2a", 0.4616, 0.4629, 0.1487], ["N", "2a", 0.5137, 0.1171, 0.0003], ["N", "2a", 0.6379, 0.1307, 0.307], ["N", "2a", 0.6744, 0.4996, 0.9486], ["N", "2a", 0.8009, 0.1678, 0.6546], ["N", "2a", 0.881, 0.4223, 0.2352]], "relaxed_in": "r²SCAN", "starting_structure": "a calculated one from the Materials Project"}, "ground_state": {"method": "r²SCAN", "program": "dft", "energy_above_hull_meV_per_atom": 0, "magnetic_order": "none"}, "notes_on_the_results": {"notes": ["The bands are r²SCAN's, corrected by a fit to HSE06's own levels at 36 k-points. Near the edges the fit misses a point that is left out of it by about 1 meV, on average.", "The bands have a gap of 5.28 eV, against a gap of 4.49 eV in r²SCAN with spin–orbit coupling.", "Within 0.3 eV of their top, the valence bands have maxima at the zone-boundary point k = (0.5, 0.5, 0) (one valley) and at the zone-boundary point k = (0.5, 0.5, −0.5) (one valley, 0.04 eV lower). Here k is in the reciprocal axes of the conventional cell. Valleys with a barrier of under 15 meV between them count as one.", "The values without an axis are for grains of all orientations side by side. In so low a symmetry the axes are the conductivity's principal ones, which are found anew at each doping and temperature. It can conduct under 5% as well along the third as it does at best, so the coefficient there is of little use."], "on_the_method": {"known_error": "In our only tests with gaps over 1 eV in r²SCAN, on three oxides and TiCoSb, whose gaps reach 2.2 eV, it fell short of all 14 measured coefficients, typically by a third."}}, "run_times": {"this_property": ["r²SCAN+SOC single point with band energies, 6 runs (36 atoms, 24 k-points): from 39 s (bands at 6 k-points) to 2.7 min (bands at 74 k-points) on 16 vCPUs (AMD EPYC), summing to 9.5 min.", "Gaussian-process model of a hybrid's correction to the bands, 3 runs: 1 to 2 s each on 4 vCPUs (AMD EPYC), summing to 5 s.", "HSE06+SOC single point with band energies, 4 runs (36 atoms, 12 k-points, light settings): from 4.2 min (bands at 6 k-points) to 7.6 min (bands at 9 k-points) on 32 vCPUs, summing to 23 min.", "BoltzTraP2, band interpolation and Boltzmann transport (36 atoms, 34 bands, 190 irreducible k-points): 8 s on 4 vCPUs (AMD EPYC).", "BoltzTraP2, band interpolation and search for valleys (36 atoms, 34 bands, 190 irreducible k-points): 3 s on 4 vCPUs (AMD EPYC).", "Together these used 15 vCPU-hours."]}}